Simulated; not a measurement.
{"formula": "SrGeP", "space_group": "P4/nmm", "property": "electric field gradients and quadrupole couplings", "method": {"name": "r²SCAN+rVV10", "program": "dft", "known_error": "In our tests on 74 crystals, 83 quadrupole couplings of various elements lay typically 10% from the measured ones, and within 25% four times in five, though small ones can be far off."}, "notes": ["The gradients are for atoms at rest. Vzz is the tensor's principal value of largest size. A coupling is the size of eQVzz/h, for the isotope's tabulated quadrupole moment Q (Stone, IAEA, INDC(NDS)-0833, 2021)."], "caution": "Some of these results are doubtful; see the notes after them.", "structure": {"origin_choice": 2, "cell": {"a": 4.293, "c": 8.438}, "sites": [["Sr", "2c", 0.25, 0.25, 0.1846], ["Ge", "2c", 0.25, 0.25, 0.5548], ["P", "2c", 0.25, 0.25, 0.8198]], "relaxed_in": "r²SCAN+rVV10", "starting_structure": "a calculated one from the Alexandria database"}, "values": {"sites": {"Sr": {"Vzz_1e21_V_per_m2": 5.83, "asymmetry": 0.0, "isotope": "87Sr", "quadrupole_coupling_size_MHz": 43.0, "highest_NQR_line_MHz": 7.17}, "Ge": {"Vzz_1e21_V_per_m2": -19.0, "asymmetry": 0.0, "Vzz_axis": "along c (towards a neighbouring P)", "isotope": "73Ge", "quadrupole_coupling_size_MHz": 89.9, "highest_NQR_line_MHz": 15.0}, "P": {"Vzz_1e21_V_per_m2": 5.2, "asymmetry": 0.0}}}, "ground_state": {"method": "r²SCAN+rVV10", "program": "dft", "energy_above_hull_meV_per_atom": 99, "magnetic_order": "none"}, "notes_on_the_results": {"notes": ["By Löwdin's projections, Ge's p orbital along the axis of Vzz holds 0.91 electrons, and the two across it 0.75 each on average. These counts move charge from anions to cations, so they compare only between sites with like neighbours, and to about 0.03 electron. In our tests an imbalance of under 0.2 electron followed the gradient poorly.", "At Sr and P, a coarser mesh of k-points may change the gradient by up to a quarter, or by 0.04 × 10²¹ V/m² where it is small."]}, "run_times": {"this_property": ["r²SCAN+rVV10 single point with electric field gradients (6 atoms, 2,560 k-points): 7 s on 16 vCPUs (AMD EPYC).", "r²SCAN+rVV10 single point with electric field gradients (6 atoms, 1,210 k-points): 14 s on 4 vCPUs (Intel Xeon).", "r²SCAN+rVV10 single point (6 atoms, 512 k-points): 12 s on 4 vCPUs (AMD EPYC).", "Together these used 3.6 vCPU-minutes."]}}